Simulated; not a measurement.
{"subject": "Diffusion of one F adatom on Nb(100)", "series": ["Adatoms on Nb(100), in which the adatom changes", "F adatoms on metals' bcc (100) faces, in which the substrate's metal changes"], "substrate": "The cell has Nb₉₆ and one adatom, in 13.17 × 13.17 Å at 90°, and is 23.7 Å high. It was cut from the bcc crystal (a = 3.294 Å in r²SCAN+rVV10), and its lowest 32 atoms are held. The clean slab was relaxed in each semilocal method, also from one random shake, which found nothing lower by over 0.02 eV. No other reconstruction was tried, whatever the real face does.", "method": {"r²SCAN+rVV10": "Plane-wave PAW in the DFT code, with a cutoff of 570 eV (the middle of a smooth one), 3 × 3 k-points centred on Γ, Gaussian smearing of 0.15 eV extrapolated to zero, and a dipole correction. Sites and saddles were run without spin, unless a test of each found a lower magnetic state. Each site and saddle is converged to 0.03 eV/Å on DFT's own forces, and each saddle's DFT curvature along its path is negative or nearly zero, unless a doubt says otherwise. Forces had an SCF tolerance of 1e-6 eV an atom, which is looser than the default. Each energy had the default, and the program's search for lower electronic states.", "PBEsol": "Converged in the same way at its own lattice constant (-0.7%), with a cutoff of 510 eV. Its points began at r²SCAN+rVV10's, and it had no search of its own for other sites or paths.", "RPBE": "Converged in the same way at its own lattice constant (+1.1%), with a cutoff of 510 eV. Its points began at r²SCAN+rVV10's, and it had no search of its own for other sites or paths.", "search": "The learned potential PET-MAD-S v1.6.0 and then PET-OMAD-S v1.0.0, corrected to this case's 12 r²SCAN+rVV10 points, proposed the structures. From 5 unlike places it found 2 sites and traced 2 paths between sites. Exchange with the surface's atoms isn't covered. Every energy here is DFT's, but which sites a saddle joins, and the stability of each point in other directions, rest on that corrected potential.", "left_out": "The energies have no zero-point or thermal part, and no spin–orbit coupling. The cell is neutral, and the surface has no defects but those named."}, "known_errors": ["Against 87 measured barriers on flat faces, mostly of metals, r²SCAN+rVV10's median error is 26% (0.08 eV), more often too high than too low, which misses our mark of 20%. Between cases that share an adatom or a substrate and differ by over 0.1 eV, it has the right order in 169 of 186 pairs, with a mean error of 47% of the mean difference. The measurements have errors too, and those of different laboratories sometimes differ severalfold. On the 67 that all three have, the median errors are 25% in r²SCAN+rVV10, 26% in PBEsol and 19% in RPBE.", "Against 26 measured adsorption energies of metal atoms, nearly all on metals, r²SCAN+rVV10's median error is 26% (0.53 eV; always guessing the measured median gives 15%), and it binds too strongly in 21. That misses our mark of 10%.", "A harder search from other starts, begun on another potential, was made for 24 random cases of this sort. It changed none of 31 barriers by over 0.03 eV, and 2 more had a value in only one of the searches. Rearranged structures are only met by chance, and it met one over 0.1 eV below the usual search's lowest in 1 of those cases. In one its lowest site was 1.6 eV (20%) higher.", "In 15 random cases on flat metals, two more layers with a finer k-mesh and more vacuum changed barriers by a mean of 0.01 eV (2% of their mean size) and at most 0.03 eV, and adsorption energies by a mean of 0.04 eV (1% or less of their mean size) and at most 0.14 eV. In 1 case the larger cell gave no barrier. In one more the two cells' lowest sites were unlike structures, 2.8 eV apart.", "In 11 random cases on flat metals, a wider cell changed barriers by a mean of 0.01 eV (3% of their mean size) and at most 0.07 eV, and adsorption energies by a mean of 0.04 eV (1% of their mean size) and at most 0.11 eV. In one more the two cells' lowest sites were unlike structures, 1.1 eV apart."], "meanings": "An adsorption energy is from the clean slab and the free atom, and is negative where the atom binds. A barrier for hopping is the highest saddle on the lowest route that was found from the adatom's lowest site to a copy of it, less that site's energy. A structure counts as rearranged, and not as a site, if an atom of the slab has left its place, or if the adatom lies over 2 Å below where it would touch the slab from above (by covalent radii).", "energies_eV": {"barrier for hopping, in the easiest direction": {"r²SCAN+rVV10": 0.269, "PBEsol": 0.239, "RPBE": 0.136}, "adsorption energy": {"r²SCAN+rVV10": -5.983, "PBEsol": -6.165, "RPBE": -5.546}}, "agreement_between_methods": ["The barrier for hopping spans 0.133 eV among these 3 methods, or 62% of their mean size.", "The adsorption energy spans 0.619 eV among these 3 methods, or 10% of their mean size.", "They agree on the sign of each energy that more than one of them gives."], "rates_per_second": {"about": "At 25, 100, 250 and 400 °C, for crossing one copy of that saddle from the site that its barrier counts from, by transition-state theory with no tunnelling or recrossing. Every method takes r²SCAN+rVV10's prefactors, which treat the adatom alone, on a held slab, as a quantum harmonic oscillator. The prefactors haven't been checked against measurements, and an error of 0.1 eV in a barrier changes a rate 49-fold at 25 °C and 5.6-fold at 400 °C.", "hopping, in the easiest direction": {"prefactor": "7.7e12, 7.8e12, 7.9e12, 7.9e12 (from vibrations of 4.3, 6.8 and 11.5 THz at the site, and 2.8 and 15.2 THz across the saddle)", "note": "The barrier is under 3 kT from 400 °C in RPBE. The motion is then no longer by separate hops, and the rate is only a scale.", "r²SCAN+rVV10": "2.2e8, 1.8e9, 2.0e10, 7.7e10", "PBEsol": "7.0e8, 4.6e9, 3.9e10, 1.3e11", "RPBE": "3.9e10, 1.1e11, 3.9e11, 7.6e11", "fastest_over_slowest": "1.8e2, 63, 19, 9.9"}}, "routes_in_r²SCAN+rVV10": {"barrier for hopping, in the easiest direction": "Routes of this height span the whole plane. On the corrected potential one of them has 2 moves, of 1.7 and 1.7 Å, and advances by (-3.3, 0.0) Å."}, "sites_and_saddles_in_r²SCAN+rVV10": {"lowest site": {"place": "a bridge", "nearest_neighbours_A": "2 Nb at 2.13", "height_over_the_clean_slab's_outermost_atom_A": 1.69, "most_displaced_atom_of_the_slab": "Nb, by 0.23 Å", "adatom's_Bader_charge_e": -0.78, "adatom's_Hirshfeld_moment_muB": 0.0, "change_in_the_work_function_eV": 0.02, "atoms_around_the_adatom_A": "F 0.00 0.00 0.00; Nb 1.49 0.00 -1.52; Nb -1.49 0.00 -1.52; Nb 0.00 -1.64 -3.16; Nb 0.00 1.65 -3.15; Nb -1.63 -3.29 -1.71; Nb 1.64 -3.29 -1.71; Nb -1.63 3.29 -1.71; Nb 1.64 3.29 -1.71"}, "saddle of the hop": {"energy_over_the_lowest_site_eV": 0.269, "place": "0.7 Å from a bridge", "nearest_neighbours_A": "1 Nb at 1.94", "height_over_the_clean_slab's_outermost_atom_A": 1.99, "most_displaced_atom_of_the_slab": "Nb, by 0.24 Å", "adatom's_Bader_charge_e": -0.75, "adatom's_Hirshfeld_moment_muB": 0.0, "change_in_the_work_function_eV": 0.1, "adatom's_rough_share_of_the_motion_along_the_path": 0.9, "atoms_around_the_adatom_A": "F 0.00 0.00 0.00; Nb 0.80 0.00 -1.77; Nb -2.34 0.00 -1.93; Nb -0.75 1.64 -3.44; Nb -0.75 -1.64 -3.44; Nb 0.89 -3.28 -1.99; Nb 0.89 3.28 -1.99"}, "other site 1": {"energy_over_the_lowest_site_eV": 0.209, "place": "the site atop an atom", "nearest_neighbours_A": "1 Nb at 1.91", "height_over_the_clean_slab's_outermost_atom_A": 2.18, "most_displaced_atom_of_the_slab": "Nb, by 0.27 Å", "adatom's_Bader_charge_e": -0.72, "adatom's_Hirshfeld_moment_muB": 0.0, "change_in_the_work_function_eV": 0.14, "atoms_around_the_adatom_A": "F 0.00 0.00 0.00; Nb -0.01 0.00 -1.91; Nb 3.26 0.00 -2.16; Nb -0.01 3.26 -2.16; Nb -0.01 -3.27 -2.16; Nb -3.28 0.00 -2.16"}}, "clean_surface": {"work_function_eV": {"r²SCAN+rVV10": 3.64, "PBEsol": 3.66, "RPBE": 3.39}, "top_layer's_d_band_centre_from_the_Fermi_level_eV": {"r²SCAN+rVV10": {"Nb": 0.66}}}, "free_atom": {"moment_muB": {"r²SCAN+rVV10": 1.0, "PBEsol": 1.0, "RPBE": 1.0}}, "run_times": ["r²SCAN+rVV10 relaxation of a bulk metal in the DFT code (1 atoms): 10 s on 8 vCPUs (AMD EPYC).", "r²SCAN+rVV10 relaxation of a clean slab (96 atoms): 1,505 s on 16 vCPUs (AMD EPYC).", "search for sites and paths on the learned potential PET-MAD-S v1.6.0 (97 atoms): 199 s on 8 vCPUs (AMD EPYC).", "r²SCAN+rVV10 single points that steer the search in the DFT code (97 atoms): 34 s on one H100.", "search for sites and paths on the learned potential PET-OMAD-S v1.0.0, corrected to the DFT points so far, 2 runs (97 atoms): 129 to 166 s each on 8 vCPUs (AMD EPYC, Intel Xeon).", "r²SCAN+rVV10 points that settle a minimum, and its search for lower states, in the DFT code, 2 runs (97 atoms): 93 to 107 s each on one H100.", "r²SCAN+rVV10 points that settle a saddle, and its search for lower states, in the DFT code (97 atoms): 109 s on one H100.", "r²SCAN+rVV10 single point of a clean slab, with the search for lower states, in the DFT code (96 atoms): 84 s on one H100.", "r²SCAN+rVV10 states of a free atom in the DFT code (1 atoms): 36 s on 8 vCPUs (AMD EPYC).", "r²SCAN+rVV10 single points for the adatom's vibrations in the DFT code, 2 runs (97 atoms): 43 to 54 s each on one H100.", "PBEsol relaxation of a bulk metal in the DFT code (1 atoms): 8 s on 8 vCPUs (AMD EPYC).", "PBEsol relaxation of a clean slab, 2 runs (96 atoms): 76 to 498 s each on 16 vCPUs (Intel Xeon).", "PBEsol single point of a clean slab, with the search for lower states, in the DFT code (96 atoms): 25 s on one H100.", "PBEsol states of a free atom in the DFT code (1 atoms): 11 s on 8 vCPUs (AMD EPYC).", "PBEsol points that settle a minimum, and its search for lower states, in the DFT code, 2 runs (97 atoms): 37 to 42 s each on one H100.", "PBEsol points that settle a saddle, and its search for lower states, in the DFT code (97 atoms): 42 s on one H100.", "RPBE relaxation of a bulk metal in the DFT code (1 atoms): 8 s on 8 vCPUs (AMD EPYC).", "RPBE relaxation of a clean slab, 2 runs (96 atoms): 34 to 669 s each on 16 vCPUs (AMD EPYC).", "RPBE single point of a clean slab, with the search for lower states, in the DFT code (96 atoms): 27 s on one H100.", "RPBE states of a free atom in the DFT code (1 atoms): 22 s on 8 vCPUs (AMD EPYC 9755).", "RPBE points that settle a minimum, and its search for lower states, in the DFT code, 2 runs (97 atoms): 36 to 37 s each on one H100.", "RPBE points that settle a saddle, and its search for lower states, in the DFT code (97 atoms): 51 s on one H100."]}